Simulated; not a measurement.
{"formula": "AsSe2", "space_group": "P2_1", "property": "orbital make-up of the electronic states", "method": {"name": "r²SCAN+rVV10, with Löwdin's projections of the states", "program": "our DFT code", "known_error": "In our tests on 61 crystals, our DFT code and VASP agreed within 0.05 eV on a centre and 1 point on a share nine times in ten, but another choice of orbitals often changes a share by 10 to 60% of itself, and typically moves a centre by 0.1 eV, or by 0.3 for an early metal's d and 0.7 for a metal's p."}, "notes": ["Our DFT code projects the states on free atoms' orbitals, made orthogonal by Löwdin's method, and our own script averages over energy, so counts and shares are approximate.", "A shell's centre is the mean energy of the middle 80% of its filled states, over all its element's atoms, and its marks are the means around their 10% and 90% points. Its count includes its share of the bonds, so a formally empty shell has one too.", "Energies are from the valence-band top, and states are counted down to −17 eV. A shell may have gaps between its marks, so its centre is a mean and needn't be a level. Weight in a distant band can pull a mark far out, and the centre too.", "The shares of the highest filled and the lowest empty state are means over any states that are degenerate with them. Those within 0.3 eV can differ, since a flatter band nearby can outweigh that state.", "The rest of the states lies in shells that aren't named, such as most elements' outer s, or in no orbital, as between the atoms.", "These states are calculated without spin–orbit coupling, which would split Se 4p."], "caution": "The crystal's structure or ground state is in some doubt; see the notes after the results.", "structure": {"cell": {"a": 7.496, "b": 10.446, "c": 8.162, "beta": 105.75}, "sites": [["As", "2a", 0.0426, 0, 0.3789], ["As", "2a", 0.095, 0.5075, 0.1567], ["As", "2a", 0.2585, 0.2829, 0.9312], ["As", "2a", 0.3868, 0.289, 0.467], ["Se", "2a", 0.0313, 0.2785, 0.6492], ["Se", "2a", 0.0398, 0.2822, 0.1138], ["Se", "2a", 0.2492, 0.9843, 0.6697], ["Se", "2a", 0.2745, 0.0099, 0.2117], ["Se", "2a", 0.3049, 0.5083, 0.9693], ["Se", "2a", 0.3093, 0.5104, 0.4421], ["Se", "2a", 0.3841, 0.7805, 0.6996], ["Se", "2a", 0.4113, 0.8057, 0.24]], "relaxed_in": "r²SCAN+rVV10", "starting_structure": "a guess, made by putting other elements into another crystal's structure, and relaxing or resizing it with learned potentials"}, "values": {"filled_shells": {"As 4s": {"electrons_per_atom": 1.8, "centre_eV": -10.24, "lower_mark_eV": -14.8, "upper_mark_eV": -3.1}, "As 4p": {"electrons_per_atom": 2.8, "centre_eV": null, "lower_mark_eV": null, "upper_mark_eV": -1.3}, "Se 4p": {"electrons_per_atom": 4.2, "centre_eV": -2.6, "lower_mark_eV": -6.6, "upper_mark_eV": -0.5}}, "shares_within_0.3_eV_of_the_valence_band_top_percent": {"Se 4p": 85, "As 4p": 9, "As 4s": 5, "the rest": 2}, "shares_within_0.3_eV_of_the_conduction_band_bottom_percent": {"Se 4p": 52, "As 4p": 29, "As 4s": 8, "the rest": 11}, "shares_of_the_highest_filled_state_percent": {"Se 4p": 83, "As 4p": 7, "As 4s": 7, "the rest": 2}, "shares_of_the_lowest_empty_state_percent": {"Se 4p": 54, "As 4p": 26, "As 4s": 9, "the rest": 11}}, "ground_state": {"method": "r²SCAN+rVV10", "program": "our DFT code", "energy_above_hull_meV_per_atom": 21, "magnetic_order": "none"}, "notes_on_the_results": {"notes": ["Part of As 4p lies far down, among the s bands, which pull its lower mark down to −10.6 eV, and can pull its centre too, which comes out at −3.86 eV, so neither is given as a value.", "The remaining notes are on the crystal's structure and ground state.", "Another structure of this formula, one from Alexandria in space group C2, whose strongest bonds, judged by their lengths, form layers, lies 6 meV per atom below the crystal.", "At its size, the gap in r²SCAN+rVV10 is typically 20 to 40% too narrow, by our tests, and can be under half the real one."]}, "run_times": {"this_property": ["Our DFT code, r²SCAN+rVV10 single point with density of states (24 atoms, 48 k-points, 336-point k-mesh for the density of states): 4.7 min on 16 vCPUs (AMD EPYC)."]}}